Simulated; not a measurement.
{"formula": "MgGeO3", "space_group": "Pbca", "property": "infrared spectrum", "method": {"name": "r²SCAN, from the harmonic vibrations at Γ and the Born charges", "program": "dft", "known_error": "In our tests of r²SCAN on 200 measured infrared and Raman lines of 41 crystals, half of the frequencies were within 1.6% and nine in ten within 7%, soft ones worst, but no intensity was compared with a measurement."}, "notes": ["By symmetry, the optical modes are 30Ag + 30B1g + 30B2g + 30B3g, seen in Raman spectra alone; 29B1u + 29B2u + 29B3u, seen in infrared spectra alone; and 30Au, seen in neither.", "Only a few kinds of bond are examined in naming a mode's motion, so it may also stretch others.", "The lines are at their harmonic, transverse frequencies. Stability away from Γ wasn't calculated. Intensities are areas, averaged over directions and for a mole of the formula as it's written. A relative one has the largest as 100, and is null where symmetry forbids the line. Brackets give the direction of the field that is absorbed. Only the main shares of the kinetic energy are given.", "The remaining notes are on the crystal's structure and ground state.", "A real form can lie above another if it is made at high pressure or temperature. DFT can also misrank two forms, as r²SCAN puts rutile above anatase, and hcp Co above bcc.", "The gap in r²SCAN is typically 20 to 30% too narrow, by our tests."], "caution": "The crystal's structure or ground state is in some doubt; see the notes after the results.", "values": {"infrared_active_lines": 87, "strongest_line_cm-1": 756, "its_intensity_km_per_mol": 413, "total_intensity_km_per_mol": 2892, "highest_polar_longitudinal_frequency_cm-1": 921, "lines": [{"frequency_cm-1": 59, "symmetry": "B2u (∥ b)", "relative_intensity": 0, "raman_active": false, "kinetic_energy": "Ge 51%, O 33%, Mg 16%"}, {"frequency_cm-1": 65, "symmetry": "B2g", "relative_intensity": null, "raman_active": true, "kinetic_energy": "Ge 53%, O 33%"}, {"frequency_cm-1": 66, "symmetry": "Ag", "relative_intensity": null, "raman_active": true, "kinetic_energy": "Ge 57%, O 29%"}, {"frequency_cm-1": 67, "symmetry": "Au", "relative_intensity": null, "raman_active": false, "kinetic_energy": "Ge 51%, O 33%, Mg 15%"}, {"frequency_cm-1": 87, "symmetry": "B1g", "relative_intensity": null, "raman_active": true, "kinetic_energy": "Ge 71%, O 24%"}, {"frequency_cm-1": 101, "symmetry": "B1u (∥ c)", "relative_intensity": 0, "raman_active": false, "kinetic_energy": "Ge 50%, O 43%"}, {"frequency_cm-1": 104, "symmetry": "B3u (∥ a)", "relative_intensity": 0, "raman_active": false, "kinetic_energy": "Ge 64%, O 34%"}, {"frequency_cm-1": 104, "symmetry": "B2u (∥ b)", "relative_intensity": 0, "raman_active": false, "kinetic_energy": "Ge 73%, O 23%"}, {"frequency_cm-1": 108, "symmetry": "Ag", "relative_intensity": null, "raman_active": true, "kinetic_energy": "Ge 71%, O 29%"}, {"frequency_cm-1": 110, "symmetry": "B3g", "relative_intensity": null, "raman_active": true, "kinetic_energy": "Ge 53%, O 33%"}, {"frequency_cm-1": 112, "symmetry": "B1g", "relative_intensity": null, "raman_active": true, "kinetic_energy": "Ge 53%, O 29%, Mg 17%"}, {"frequency_cm-1": 116, "symmetry": "B3g", "relative_intensity": null, "raman_active": true, "kinetic_energy": "Ge 68%, O 25%"}, {"frequency_cm-1": 118, "symmetry": "B3u (∥ a)", "relative_intensity": 0, "raman_active": false, "kinetic_energy": "Ge 49%, O 35%, Mg 16%"}, {"frequency_cm-1": 119, "symmetry": "B1g", "relative_intensity": null, "raman_active": true, "kinetic_energy": "Ge 60%, O 34%"}, {"frequency_cm-1": 121, "symmetry": "B2g", "relative_intensity": null, "raman_active": true, "kinetic_energy": "Ge 68%, O 27%"}, {"frequency_cm-1": 122, "symmetry": "Au", "relative_intensity": null, "raman_active": false, "kinetic_energy": "Ge 66%, O 31%"}, {"frequency_cm-1": 129, "symmetry": "Ag", "relative_intensity": null, "raman_active": true, "kinetic_energy": "O 62%, Ge 19%, Mg 18%"}, {"frequency_cm-1": 143, "symmetry": "Au", "relative_intensity": null, "raman_active": false, "kinetic_energy": "O 49%, Mg 27%, Ge 25%"}, {"frequency_cm-1": 145, "symmetry": "B1g", "relative_intensity": null, "raman_active": true, "kinetic_energy": "O 50%, Mg 28%, Ge 22%"}, {"frequency_cm-1": 145, "symmetry": "B2g", "relative_intensity": null, "raman_active": true, "kinetic_energy": "O 47%, Ge 27%, Mg 26%"}, {"frequency_cm-1": 152, "symmetry": "B1u (∥ c)", "relative_intensity": 0, "raman_active": false, "kinetic_energy": "Ge 55%, O 26%, Mg 20%"}, {"frequency_cm-1": 154, "symmetry": "B3u (∥ a)", "relative_intensity": 0, "raman_active": false, "kinetic_energy": "Ge 45%, O 45%"}, {"frequency_cm-1": 156, "symmetry": "Ag", "relative_intensity": null, "raman_active": true, "kinetic_energy": "Ge 55%, O 37%"}, {"frequency_cm-1": 156, "symmetry": "B3u (∥ a)", "relative_intensity": 1, "raman_active": false, "kinetic_energy": "O 47%, Ge 43%"}, {"frequency_cm-1": 158, "symmetry": "B1g", "relative_intensity": null, "raman_active": true, "kinetic_energy": "Ge 56%, O 35%"}, {"frequency_cm-1": 164, "symmetry": "Ag", "relative_intensity": null, "raman_active": true, "kinetic_energy": "Ge 57%, O 29%"}, {"frequency_cm-1": 164, "symmetry": "B2u (∥ b)", "relative_intensity": 0, "raman_active": false, "kinetic_energy": "O 51%, Ge 30%, Mg 19%"}, {"frequency_cm-1": 179, "symmetry": "B3g", "relative_intensity": null, "raman_active": true, "kinetic_energy": "O 53%, Ge 30%, Mg 17%"}, {"frequency_cm-1": 179, "symmetry": "Ag", "relative_intensity": null, "raman_active": true, "kinetic_energy": "O 47%, Ge 39%"}, {"frequency_cm-1": 181, "symmetry": "B1g", "relative_intensity": null, "raman_active": true, "kinetic_energy": "O 46%, Ge 43%"}, {"frequency_cm-1": 181, "symmetry": "B3g", "relative_intensity": null, "raman_active": true, "kinetic_energy": "Mg 42%, O 35%, Ge 23%"}, {"frequency_cm-1": 182, "symmetry": "Au", "relative_intensity": null, "raman_active": false, "kinetic_energy": "Ge 46%, O 28%, Mg 26%"}, {"frequency_cm-1": 187, "symmetry": "B1u (∥ c)", "relative_intensity": 0, "raman_active": false, "kinetic_energy": "Ge 39%, O 37%, Mg 24%"}, {"frequency_cm-1": 187, "symmetry": "B2g", "relative_intensity": null, "raman_active": true, "kinetic_energy": "Ge 54%, O 27%, Mg 19%"}, {"frequency_cm-1": 190, "symmetry": "B2u (∥ b)", "relative_intensity": 0, "raman_active": false, "kinetic_energy": "Ge 60%, O 23%, Mg 16%"}, {"frequency_cm-1": 190, "symmetry": "B3g", "relative_intensity": null, "raman_active": true, "kinetic_energy": "Ge 51%, O 28%, Mg 21%"}, {"frequency_cm-1": 190, "symmetry": "B3u (∥ a)", "relative_intensity": 0, "raman_active": false, "kinetic_energy": "Ge 45%, O 37%, Mg 18%"}, {"frequency_cm-1": 198, "symmetry": "Au", "relative_intensity": null, "raman_active": false, "kinetic_energy": "O 44%, Ge 37%, Mg 20%"}, {"frequency_cm-1": 200, "symmetry": "B2u (∥ b)", "relative_intensity": 0, "raman_active": false, "kinetic_energy": "O 67%, Mg 25%"}, {"frequency_cm-1": 202, "symmetry": "B1u (∥ c)", "relative_intensity": 2, "raman_active": false, "kinetic_energy": "O 41%, Ge 31%, Mg 28%"}, {"frequency_cm-1": 203, "symmetry": "Ag", "relative_intensity": null, "raman_active": true, "kinetic_energy": "O 45%, Ge 43%"}, {"frequency_cm-1": 205, "symmetry": "B2g", "relative_intensity": null, "raman_active": true, "kinetic_energy": "Mg 50%, O 35%, Ge 15%"}, {"frequency_cm-1": 206, "symmetry": "B2u (∥ b)", "relative_intensity": 0, "raman_active": false, "kinetic_energy": "Ge 55%, O 39%"}, {"frequency_cm-1": 208, "symmetry": "B1u (∥ c)", "relative_intensity": 0, "raman_active": false, "kinetic_energy": "O 38%, Mg 34%, Ge 28%"}, {"frequency_cm-1": 212, "symmetry": "B3g", "relative_intensity": null, "raman_active": true, "kinetic_energy": "O 43%, Ge 38%, Mg 19%"}, {"frequency_cm-1": 212, "symmetry": "B1g", "relative_intensity": null, "raman_active": true, "kinetic_energy": "O 59%, Mg 31%"}, {"frequency_cm-1": 213, "symmetry": "B3u (∥ a)", "relative_intensity": 0, "raman_active": false, "kinetic_energy": "O 40%, Mg 34%, Ge 26%"}, {"frequency_cm-1": 222, "symmetry": "Au", "relative_intensity": null, "raman_active": false, "kinetic_energy": "O 41%, Ge 34%, Mg 25%"}, {"frequency_cm-1": 223, "symmetry": "Ag", "relative_intensity": null, "raman_active": true, "kinetic_energy": "O 44%, Mg 36%, Ge 20%"}, {"frequency_cm-1": 230, "symmetry": "B3u (∥ a)", "relative_intensity": 0, "raman_active": false, "kinetic_energy": "Ge 57%, O 30%"}, {"frequency_cm-1": 232, "symmetry": "B2g", "relative_intensity": null, "raman_active": true, "kinetic_energy": "Ge 48%, O 29%, Mg 23%"}, {"frequency_cm-1": 233, "symmetry": "B1u (∥ c)", "relative_intensity": 3, "raman_active": false, "kinetic_energy": "O 58%, Ge 28%"}, {"frequency_cm-1": 234, "symmetry": "B3g", "relative_intensity": null, "raman_active": true, "kinetic_energy": "Mg 49%, O 32%, Ge 19%"}, {"frequency_cm-1": 234, "symmetry": "B2u (∥ b)", "relative_intensity": 3, "raman_active": false, "kinetic_energy": "Ge 56%, O 24%, Mg 21%"}, {"frequency_cm-1": 237, "symmetry": "B1g", "relative_intensity": null, "raman_active": true, "kinetic_energy": "O 70%, Ge 20%"}, {"frequency_cm-1": 238, "symmetry": "B1g", "relative_intensity": null, "raman_active": true, "kinetic_energy": "Ge 53%, Mg 25%, O 23%"}, {"frequency_cm-1": 238, "symmetry": "B2g", "relative_intensity": null, "raman_active": true, "kinetic_energy": "O 47%, Mg 31%, Ge 22%"}, {"frequency_cm-1": 243, "symmetry": "B2u (∥ b)", "relative_intensity": 17, "raman_active": false, "kinetic_energy": "O 76%, Ge 16%"}, {"frequency_cm-1": 245, "symmetry": "Ag", "relative_intensity": null, "raman_active": true, "kinetic_energy": "O 57%, Mg 22%, Ge 21%"}, {"frequency_cm-1": 248, "symmetry": "Au", "relative_intensity": null, "raman_active": false, "kinetic_energy": "Ge 46%, O 35%, Mg 19%"}, {"frequency_cm-1": 248, "symmetry": "B3u (∥ a)", "relative_intensity": 4, "raman_active": false, "kinetic_energy": "O 77%"}, {"frequency_cm-1": 250, "symmetry": "Au", "relative_intensity": null, "raman_active": false, "kinetic_energy": "Mg 58%, O 31%"}, {"frequency_cm-1": 252, "symmetry": "B3g", "relative_intensity": null, "raman_active": true, "kinetic_energy": "O 37%, Ge 37%, Mg 26%"}, {"frequency_cm-1": 253, "symmetry": "B2g", "relative_intensity": null, "raman_active": true, "kinetic_energy": "O 44%, Mg 39%, Ge 17%"}, {"frequency_cm-1": 256, "symmetry": "B1u (∥ c)", "relative_intensity": 13, "raman_active": false, "kinetic_energy": "Mg 52%, O 28%, Ge 19%"}, {"frequency_cm-1": 257, "symmetry": "B2u (∥ b)", "relative_intensity": 7, "raman_active": false, "kinetic_energy": "Mg 60%, O 33%"}, {"frequency_cm-1": 257, "symmetry": "B3g", "relative_intensity": null, "raman_active": true, "kinetic_energy": "O 65%, Ge 22%"}, {"frequency_cm-1": 260, "symmetry": "Au", "relative_intensity": null, "raman_active": false, "kinetic_energy": "O 56%, Mg 27%, Ge 17%"}, {"frequency_cm-1": 260, "symmetry": "B2g", "relative_intensity": null, "raman_active": true, "kinetic_energy": "O 66%, Ge 24%"}, {"frequency_cm-1": 265, "symmetry": "Ag", "relative_intensity": null, "raman_active": true, "kinetic_energy": "Mg 68%, Ge 17%"}, {"frequency_cm-1": 268, "symmetry": "Ag", "relative_intensity": null, "raman_active": true, "kinetic_energy": "O 63%, Mg 30%"}, {"frequency_cm-1": 269, "symmetry": "B3u (∥ a)", "relative_intensity": 0, "raman_active": false, "kinetic_energy": "Mg 59%, O 26%"}, {"frequency_cm-1": 270, "symmetry": "Au", "relative_intensity": null, "raman_active": false, "kinetic_energy": "O 37%, Ge 32%, Mg 30%"}, {"frequency_cm-1": 270, "symmetry": "B1u (∥ c)", "relative_intensity": 0, "raman_active": false, "kinetic_energy": "O 52%, Ge 32%, Mg 15%"}, {"frequency_cm-1": 273, "symmetry": "B1g", "relative_intensity": null, "raman_active": true, "kinetic_energy": "Mg 59%, O 28%"}, {"frequency_cm-1": 274, "symmetry": "B3g", "relative_intensity": null, "raman_active": true, "kinetic_energy": "Mg 47%, O 36%, Ge 17%"}, {"frequency_cm-1": 276, "symmetry": "B2g", "relative_intensity": null, "raman_active": true, "kinetic_energy": "O 55%, Ge 30%, Mg 15%"}, {"frequency_cm-1": 282, "symmetry": "B2u (∥ b)", "relative_intensity": 10, "raman_active": false, "kinetic_energy": "O 77%, Mg 16%"}, {"frequency_cm-1": 282, "symmetry": "B1g", "relative_intensity": null, "raman_active": true, "kinetic_energy": "O 69%, Mg 18%"}, {"frequency_cm-1": 283, "symmetry": "B3u (∥ a)", "relative_intensity": 2, "raman_active": false, "kinetic_energy": "Mg 60%, O 26%"}, {"frequency_cm-1": 288, "symmetry": "B1u (∥ c)", "relative_intensity": 2, "raman_active": false, "kinetic_energy": "O 57%, Ge 30%"}, {"frequency_cm-1": 288, "symmetry": "B1g", "relative_intensity": null, "raman_active": true, "kinetic_energy": "Mg 55%, O 32%"}, {"frequency_cm-1": 291, "symmetry": "Ag", "relative_intensity": null, "raman_active": true, "kinetic_energy": "Mg 55%, O 30%"}, {"frequency_cm-1": 294, "symmetry": "B2g", "relative_intensity": null, "raman_active": true, "kinetic_energy": "Ge 37%, Mg 33%, O 30%"}, {"frequency_cm-1": 295, "symmetry": "B2u (∥ b)", "relative_intensity": 8, "raman_active": false, "kinetic_energy": "Mg 65%, O 25%"}, {"frequency_cm-1": 298, "symmetry": "B3g", "relative_intensity": null, "raman_active": true, "kinetic_energy": "O 48%, Ge 32%, Mg 20%"}, {"frequency_cm-1": 299, "symmetry": "Au", "relative_intensity": null, "raman_active": false, "kinetic_energy": "O 67%, Ge 19%"}, {"frequency_cm-1": 302, "symmetry": "B1u (∥ c)", "relative_intensity": 1, "raman_active": false, "kinetic_energy": "O 35%, Mg 34%, Ge 31%"}, {"frequency_cm-1": 304, "symmetry": "B3u (∥ a)", "relative_intensity": 0, "raman_active": false, "kinetic_energy": "O 65%, Mg 24%"}, {"frequency_cm-1": 312, "symmetry": "B2u (∥ b)", "relative_intensity": 10, "raman_active": false, "kinetic_energy": "O 64%, Mg 29%"}, {"frequency_cm-1": 313, "symmetry": "B1u (∥ c)", "relative_intensity": 0, "raman_active": false, "kinetic_energy": "Mg 60%, O 31%"}, {"frequency_cm-1": 316, "symmetry": "B2g", "relative_intensity": null, "raman_active": true, "kinetic_energy": "Mg 42%, O 38%, Ge 20%"}, {"frequency_cm-1": 316, "symmetry": "B3g", "relative_intensity": null, "raman_active": true, "kinetic_energy": "O 52%, Mg 38%"}, {"frequency_cm-1": 317, "symmetry": "Au", "relative_intensity": null, "raman_active": false, "kinetic_energy": "O 67%, Mg 29%"}, {"frequency_cm-1": 318, "symmetry": "B1g", "relative_intensity": null, "raman_active": true, "kinetic_energy": "O 60%, Mg 36%"}, {"frequency_cm-1": 319, "symmetry": "Au", "relative_intensity": null, "raman_active": false, "kinetic_energy": "Mg 42%, O 32%, Ge 25%"}, {"frequency_cm-1": 326, "symmetry": "B3u (∥ a)", "relative_intensity": 0, "raman_active": false, "kinetic_energy": "O 51%, Mg 46%"}, {"frequency_cm-1": 328, "symmetry": "Ag", "relative_intensity": null, "raman_active": true, "kinetic_energy": "O 46%, Mg 45%"}, {"frequency_cm-1": 330, "symmetry": "B3g", "relative_intensity": null, "raman_active": true, "kinetic_energy": "O 69%, Ge 26%"}, {"frequency_cm-1": 330, "symmetry": "B1g", "relative_intensity": null, "raman_active": true, "kinetic_energy": "O 72%, Mg 26%"}, {"frequency_cm-1": 331, "symmetry": "B1u (∥ c)", "relative_intensity": 0, "raman_active": false, "kinetic_energy": "O 61%, Mg 25%"}, {"frequency_cm-1": 331, "symmetry": "B2g", "relative_intensity": null, "raman_active": true, "kinetic_energy": "O 72%, Mg 16%"}, {"frequency_cm-1": 334, "symmetry": "B3g", "relative_intensity": null, "raman_active": true, "kinetic_energy": "O 47%, Mg 46%"}, {"frequency_cm-1": 335, "symmetry": "Au", "relative_intensity": null, "raman_active": false, "kinetic_energy": "O 51%, Mg 40%"}, {"frequency_cm-1": 335, "symmetry": "B1u (∥ c)", "relative_intensity": 0, "raman_active": false, "kinetic_energy": "O 67%, Mg 27%"}, {"frequency_cm-1": 336, "symmetry": "B2u (∥ b)", "relative_intensity": 4, "raman_active": false, "kinetic_energy": "O 53%, Mg 41%"}, {"frequency_cm-1": 341, "symmetry": "B3u (∥ a)", "relative_intensity": 3, "raman_active": false, "kinetic_energy": "O 68%, Mg 24%"}, {"frequency_cm-1": 343, "symmetry": "Ag", "relative_intensity": null, "raman_active": true, "kinetic_energy": "O 73%, Mg 22%"}, {"frequency_cm-1": 344, "symmetry": "B2g", "relative_intensity": null, "raman_active": true, "kinetic_energy": "Mg 56%, O 38%"}, {"frequency_cm-1": 346, "symmetry": "B2u (∥ b)", "relative_intensity": 4, "raman_active": false, "kinetic_energy": "O 75%, Mg 20%"}, {"frequency_cm-1": 353, "symmetry": "B3u (∥ a)", "relative_intensity": 5, "raman_active": false, "kinetic_energy": "O 73%, Mg 22%"}, {"frequency_cm-1": 359, "symmetry": "Ag", "relative_intensity": null, "raman_active": true, "kinetic_energy": "O 60%, Mg 31%"}, {"frequency_cm-1": 359, "symmetry": "B1u (∥ c)", "relative_intensity": 4, "raman_active": false, "kinetic_energy": "Mg 42%, O 34%, Ge 24%"}, {"frequency_cm-1": 362, "symmetry": "B1g", "relative_intensity": null, "raman_active": true, "kinetic_energy": "O 57%, Mg 36%"}, {"frequency_cm-1": 362, "symmetry": "B3g", "relative_intensity": null, "raman_active": true, "kinetic_energy": "Mg 58%, O 29%"}, {"frequency_cm-1": 363, "symmetry": "B2g", "relative_intensity": null, "raman_active": true, "kinetic_energy": "O 53%, Mg 29%, Ge 18%"}, {"frequency_cm-1": 365, "symmetry": "Au", "relative_intensity": null, "raman_active": false, "kinetic_energy": "O 45%, Mg 36%, Ge 19%"}, {"frequency_cm-1": 367, "symmetry": "Ag", "relative_intensity": null, "raman_active": true, "kinetic_energy": "O 69%, Mg 25%"}, {"frequency_cm-1": 369, "symmetry": "B2u (∥ b)", "relative_intensity": 0, "raman_active": false, "kinetic_energy": "Mg 47%, O 40%"}, {"frequency_cm-1": 370, "symmetry": "B3u (∥ a)", "relative_intensity": 0, "raman_active": false, "kinetic_energy": "O 54%, Mg 40%"}, {"frequency_cm-1": 371, "symmetry": "B2g", "relative_intensity": null, "raman_active": true, "kinetic_energy": "O 74%, Mg 21%"}, {"frequency_cm-1": 373, "symmetry": "B1g", "relative_intensity": null, "raman_active": true, "kinetic_energy": "O 54%, Mg 33%"}, {"frequency_cm-1": 377, "symmetry": "B2u (∥ b)", "relative_intensity": 11, "raman_active": false, "kinetic_energy": "O 57%, Mg 38%"}, {"frequency_cm-1": 378, "symmetry": "B1u (∥ c)", "relative_intensity": 9, "raman_active": false, "kinetic_energy": "O 87%"}, {"frequency_cm-1": 381, "symmetry": "B3g", "relative_intensity": null, "raman_active": true, "kinetic_energy": "O 81%, Mg 16%"}, {"frequency_cm-1": 383, "symmetry": "Au", "relative_intensity": null, "raman_active": false, "kinetic_energy": "O 70%, Mg 20%"}, {"frequency_cm-1": 386, "symmetry": "B1u (∥ c)", "relative_intensity": 39, "raman_active": false, "kinetic_energy": "O 63%, Mg 26%"}, {"frequency_cm-1": 386, "symmetry": "B2g", "relative_intensity": null, "raman_active": true, "kinetic_energy": "O 82%"}, {"frequency_cm-1": 390, "symmetry": "B3u (∥ a)", "relative_intensity": 44, "raman_active": false, "kinetic_energy": "O 70%, Mg 26%"}, {"frequency_cm-1": 391, "symmetry": "Ag", "relative_intensity": null, "raman_active": true, "kinetic_energy": "O 65%, Mg 28%"}, {"frequency_cm-1": 398, "symmetry": "B2u (∥ b)", "relative_intensity": 5, "raman_active": false, "kinetic_energy": "O 52%, Mg 43%"}, {"frequency_cm-1": 398, "symmetry": "B1g", "relative_intensity": null, "raman_active": true, "kinetic_energy": "Mg 47%, O 46%"}, {"frequency_cm-1": 400, "symmetry": "Ag", "relative_intensity": null, "raman_active": true, "kinetic_energy": "O 64%, Mg 23%"}, {"frequency_cm-1": 405, "symmetry": "B3u (∥ a)", "relative_intensity": 0, "raman_active": false, "kinetic_energy": "O 61%, Ge 22%, Mg 17%"}, {"frequency_cm-1": 406, "symmetry": "B3g", "relative_intensity": null, "raman_active": true, "kinetic_energy": "O 82%, Mg 15%"}, {"frequency_cm-1": 407, "symmetry": "B1g", "relative_intensity": null, "raman_active": true, "kinetic_energy": "O 63%, Mg 24%"}, {"frequency_cm-1": 407, "symmetry": "B1u (∥ c)", "relative_intensity": 53, "raman_active": false, "kinetic_energy": "O 57%, Mg 34%"}, {"frequency_cm-1": 409, "symmetry": "Au", "relative_intensity": null, "raman_active": false, "kinetic_energy": "O 67%, Mg 20%"}, {"frequency_cm-1": 414, "symmetry": "B1g", "relative_intensity": null, "raman_active": true, "kinetic_energy": "O 79%, Mg 16%"}, {"frequency_cm-1": 417, "symmetry": "Ag", "relative_intensity": null, "raman_active": true, "kinetic_energy": "O 71%, Mg 16%"}, {"frequency_cm-1": 418, "symmetry": "B3u (∥ a)", "relative_intensity": 18, "raman_active": false, "kinetic_energy": "O 56%, Mg 38%"}, {"frequency_cm-1": 418, "symmetry": "B2u (∥ b)", "relative_intensity": 3, "raman_active": false, "kinetic_energy": "O 64%, Mg 26%"}, {"frequency_cm-1": 418, "symmetry": "Au", "relative_intensity": null, "raman_active": false, "kinetic_energy": "Mg 53%, O 43%"}, {"frequency_cm-1": 421, "symmetry": "B2g", "relative_intensity": null, "raman_active": true, "kinetic_energy": "Mg 63%, O 36%"}, {"frequency_cm-1": 423, "symmetry": "Ag", "relative_intensity": null, "raman_active": true, "kinetic_energy": "O 61%, Mg 35%"}, {"frequency_cm-1": 423, "symmetry": "B2g", "relative_intensity": null, "raman_active": true, "kinetic_energy": "O 63%, Mg 35%"}, {"frequency_cm-1": 424, "symmetry": "B3u (∥ a)", "relative_intensity": 50, "raman_active": false, "kinetic_energy": "O 69%, Mg 27%"}, {"frequency_cm-1": 428, "symmetry": "B3g", "relative_intensity": null, "raman_active": true, "kinetic_energy": "Mg 57%, O 37%"}, {"frequency_cm-1": 429, "symmetry": "B1u (∥ c)", "relative_intensity": 0, "raman_active": false, "kinetic_energy": "Mg 52%, O 45%"}, {"frequency_cm-1": 436, "symmetry": "B2u (∥ b)", "relative_intensity": 9, "raman_active": false, "kinetic_energy": "O 74%, Mg 15%"}, {"frequency_cm-1": 437, "symmetry": "Au", "relative_intensity": null, "raman_active": false, "kinetic_energy": "O 75%, Mg 17%"}, {"frequency_cm-1": 438, "symmetry": "B3u (∥ a)", "relative_intensity": 3, "raman_active": false, "kinetic_energy": "O 71%, Mg 27%"}, {"frequency_cm-1": 442, "symmetry": "B1g", "relative_intensity": null, "raman_active": true, "kinetic_energy": "O 65%, Mg 27%"}, {"frequency_cm-1": 445, "symmetry": "B1u (∥ c)", "relative_intensity": 0, "raman_active": false, "kinetic_energy": "O 54%, Mg 30%, Ge 16%"}, {"frequency_cm-1": 445, "symmetry": "Ag", "relative_intensity": null, "raman_active": true, "kinetic_energy": "O 71%, Mg 23%"}, {"frequency_cm-1": 449, "symmetry": "B3g", "relative_intensity": null, "raman_active": true, "kinetic_energy": "O 74%, Ge 15%"}, {"frequency_cm-1": 451, "symmetry": "Au", "relative_intensity": null, "raman_active": false, "kinetic_energy": "O 53%, Mg 32%"}, {"frequency_cm-1": 454, "symmetry": "B3g", "relative_intensity": null, "raman_active": true, "kinetic_energy": "O 63%, Mg 30%"}, {"frequency_cm-1": 457, "symmetry": "B2u (∥ b)", "relative_intensity": 10, "raman_active": false, "kinetic_energy": "O 61%, Mg 36%"}, {"frequency_cm-1": 458, "symmetry": "B2g", "relative_intensity": null, "raman_active": true, "kinetic_energy": "O 51%, Mg 34%, Ge 16%"}, {"frequency_cm-1": 461, "symmetry": "B1u (∥ c)", "relative_intensity": 1, "raman_active": false, "kinetic_energy": "O 65%, Mg 34%"}, {"frequency_cm-1": 463, "symmetry": "B1g", "relative_intensity": null, "raman_active": true, "kinetic_energy": "O 82%"}, {"frequency_cm-1": 464, "symmetry": "Au", "relative_intensity": null, "raman_active": false, "kinetic_energy": "O 83%"}, {"frequency_cm-1": 472, "symmetry": "Ag", "relative_intensity": null, "raman_active": true, "kinetic_energy": "O 59%, Mg 37%"}, {"frequency_cm-1": 476, "symmetry": "B3g", "relative_intensity": null, "raman_active": true, "kinetic_energy": "O 66%, Mg 25%"}, {"frequency_cm-1": 477, "symmetry": "B2g", "relative_intensity": null, "raman_active": true, "kinetic_energy": "O 81%"}, {"frequency_cm-1": 479, "symmetry": "Au", "relative_intensity": null, "raman_active": false, "kinetic_energy": "O 66%, Mg 31%"}, {"frequency_cm-1": 481, "symmetry": "B1g", "relative_intensity": null, "raman_active": true, "kinetic_energy": "Mg 47%, O 45%"}, {"frequency_cm-1": 484, "symmetry": "B3g", "relative_intensity": null, "raman_active": true, "kinetic_energy": "O 79%"}, {"frequency_cm-1": 484, "symmetry": "B2u (∥ b)", "relative_intensity": 3, "raman_active": false, "kinetic_energy": "O 72%, Mg 24%"}, {"frequency_cm-1": 487, "symmetry": "B3u (∥ a)", "relative_intensity": 18, "raman_active": false, "kinetic_energy": "O 53%, Mg 39%"}, {"frequency_cm-1": 491, "symmetry": "B1u (∥ c)", "relative_intensity": 2, "raman_active": false, "kinetic_energy": "O 90%"}, {"frequency_cm-1": 495, "symmetry": "B2g", "relative_intensity": null, "raman_active": true, "kinetic_energy": "O 85%"}, {"frequency_cm-1": 532, "symmetry": "B2u (∥ b)", "relative_intensity": 12, "raman_active": false, "kinetic_energy": "O 72%, Ge 21%"}, {"frequency_cm-1": 537, "symmetry": "Ag", "relative_intensity": null, "raman_active": true, "kinetic_energy": "O 63%, Ge 23%"}, {"frequency_cm-1": 542, "symmetry": "B1g", "relative_intensity": null, "raman_active": true, "kinetic_energy": "O 73%, Ge 17%"}, {"frequency_cm-1": 544, "symmetry": "B1u (∥ c)", "relative_intensity": 0, "raman_active": false, "kinetic_energy": "O 73%, Ge 26%", "motion": "stretches Ge–O"}, {"frequency_cm-1": 545, "symmetry": "B2g", "relative_intensity": null, "raman_active": true, "kinetic_energy": "O 73%, Ge 27%", "motion": "stretches Ge–O"}, {"frequency_cm-1": 549, "symmetry": "Au", "relative_intensity": null, "raman_active": false, "kinetic_energy": "O 76%, Ge 22%", "motion": "stretches Ge–O"}, {"frequency_cm-1": 550, "symmetry": "B3u (∥ a)", "relative_intensity": 3, "raman_active": false, "kinetic_energy": "O 77%, Ge 17%"}, {"frequency_cm-1": 551, "symmetry": "B3g", "relative_intensity": null, "raman_active": true, "kinetic_energy": "O 75%, Ge 23%"}, {"frequency_cm-1": 569, "symmetry": "Ag", "relative_intensity": null, "raman_active": true, "kinetic_energy": "O 79%, Ge 16%"}, {"frequency_cm-1": 570, "symmetry": "B2u (∥ b)", "relative_intensity": 0, "raman_active": false, "kinetic_energy": "O 83%, Ge 16%"}, {"frequency_cm-1": 571, "symmetry": "B3u (∥ a)", "relative_intensity": 13, "raman_active": false, "kinetic_energy": "O 76%, Ge 19%"}, {"frequency_cm-1": 571, "symmetry": "B1g", "relative_intensity": null, "raman_active": true, "kinetic_energy": "O 81%, Ge 16%"}, {"frequency_cm-1": 581, "symmetry": "B1u (∥ c)", "relative_intensity": 5, "raman_active": false, "kinetic_energy": "O 82%, Ge 17%", "motion": "stretches Ge–O"}, {"frequency_cm-1": 583, "symmetry": "Au", "relative_intensity": null, "raman_active": false, "kinetic_energy": "O 82%, Ge 17%", "motion": "stretches Ge–O"}, {"frequency_cm-1": 596, "symmetry": "B2g", "relative_intensity": null, "raman_active": true, "kinetic_energy": "O 80%, Ge 17%", "motion": "stretches Ge–O"}, {"frequency_cm-1": 597, "symmetry": "B3g", "relative_intensity": null, "raman_active": true, "kinetic_energy": "O 81%, Ge 17%", "motion": "stretches Ge–O"}, {"frequency_cm-1": 695, "symmetry": "B3u (∥ a)", "relative_intensity": 36, "raman_active": false, "kinetic_energy": "O 91%", "motion": "stretches Ge–O"}, {"frequency_cm-1": 695, "symmetry": "B2u (∥ b)", "relative_intensity": 0, "raman_active": false, "kinetic_energy": "O 91%", "motion": "stretches Ge–O"}, {"frequency_cm-1": 696, "symmetry": "B1g", "relative_intensity": null, "raman_active": true, "kinetic_energy": "O 92%", "motion": "stretches Ge–O"}, {"frequency_cm-1": 696, "symmetry": "Ag", "relative_intensity": null, "raman_active": true, "kinetic_energy": "O 92%", "motion": "stretches Ge–O"}, {"frequency_cm-1": 721, "symmetry": "B1u (∥ c)", "relative_intensity": 28, "raman_active": false, "kinetic_energy": "O 89%", "motion": "stretches Ge–O"}, {"frequency_cm-1": 721, "symmetry": "Au", "relative_intensity": null, "raman_active": false, "kinetic_energy": "O 89%", "motion": "stretches Ge–O"}, {"frequency_cm-1": 731, "symmetry": "B3g", "relative_intensity": null, "raman_active": true, "kinetic_energy": "O 86%", "motion": "stretches Ge–O"}, {"frequency_cm-1": 732, "symmetry": "B2g", "relative_intensity": null, "raman_active": true, "kinetic_energy": "O 86%", "motion": "stretches Ge–O"}, {"frequency_cm-1": 756, "symmetry": "B2u (∥ b)", "relative_intensity": 100, "raman_active": false, "kinetic_energy": "O 83%, Ge 17%", "motion": "stretches Ge–O"}, {"frequency_cm-1": 768, "symmetry": "Au", "relative_intensity": null, "raman_active": false, "kinetic_energy": "O 88%", "motion": "stretches Ge–O"}, {"frequency_cm-1": 769, "symmetry": "B2g", "relative_intensity": null, "raman_active": true, "kinetic_energy": "O 88%", "motion": "stretches Ge–O"}, {"frequency_cm-1": 769, "symmetry": "Ag", "relative_intensity": null, "raman_active": true, "kinetic_energy": "O 90%", "motion": "stretches Ge–O"}, {"frequency_cm-1": 769, "symmetry": "B3u (∥ a)", "relative_intensity": 35, "raman_active": false, "kinetic_energy": "O 90%", "motion": "stretches Ge–O"}, {"frequency_cm-1": 773, "symmetry": "B1u (∥ c)", "relative_intensity": 7, "raman_active": false, "kinetic_energy": "O 87%", "motion": "stretches Ge–O"}, {"frequency_cm-1": 775, "symmetry": "B3g", "relative_intensity": null, "raman_active": true, "kinetic_energy": "O 86%", "motion": "stretches Ge–O"}, {"frequency_cm-1": 778, "symmetry": "B1u (∥ c)", "relative_intensity": 2, "raman_active": false, "kinetic_energy": "O 93%", "motion": "stretches Ge–O"}, {"frequency_cm-1": 779, "symmetry": "B1g", "relative_intensity": null, "raman_active": true, "kinetic_energy": "O 92%", "motion": "stretches Ge–O"}, {"frequency_cm-1": 782, "symmetry": "B2u (∥ b)", "relative_intensity": 4, "raman_active": false, "kinetic_energy": "O 93%", "motion": "stretches Ge–O"}, {"frequency_cm-1": 784, "symmetry": "Ag", "relative_intensity": null, "raman_active": true, "kinetic_energy": "O 87%", "motion": "stretches Ge–O"}, {"frequency_cm-1": 784, "symmetry": "Au", "relative_intensity": null, "raman_active": false, "kinetic_energy": "O 93%", "motion": "stretches Ge–O"}, {"frequency_cm-1": 787, "symmetry": "B3g", "relative_intensity": null, "raman_active": true, "kinetic_energy": "O 93%", "motion": "stretches Ge–O"}, {"frequency_cm-1": 789, "symmetry": "B2g", "relative_intensity": null, "raman_active": true, "kinetic_energy": "O 93%", "motion": "stretches Ge–O"}, {"frequency_cm-1": 793, "symmetry": "B1g", "relative_intensity": null, "raman_active": true, "kinetic_energy": "O 86%", "motion": "stretches Ge–O"}, {"frequency_cm-1": 811, "symmetry": "B3u (∥ a)", "relative_intensity": 0, "raman_active": false, "kinetic_energy": "O 87%", "motion": "stretches Ge–O"}, {"frequency_cm-1": 817, "symmetry": "Ag", "relative_intensity": null, "raman_active": true, "kinetic_energy": "O 84%, Ge 15%", "motion": "stretches Ge–O"}, {"frequency_cm-1": 826, "symmetry": "B1u (∥ c)", "relative_intensity": 14, "raman_active": false, "kinetic_energy": "O 89%", "motion": "stretches Ge–O"}, {"frequency_cm-1": 829, "symmetry": "B3u (∥ a)", "relative_intensity": 1, "raman_active": false, "kinetic_energy": "O 88%", "motion": "stretches Ge–O"}, {"frequency_cm-1": 831, "symmetry": "B2g", "relative_intensity": null, "raman_active": true, "kinetic_energy": "O 86%", "motion": "stretches Ge–O"}, {"frequency_cm-1": 834, "symmetry": "B2u (∥ b)", "relative_intensity": 2, "raman_active": false, "kinetic_energy": "O 89%", "motion": "stretches Ge–O"}, {"frequency_cm-1": 837, "symmetry": "Au", "relative_intensity": null, "raman_active": false, "kinetic_energy": "O 85%", "motion": "stretches Ge–O"}, {"frequency_cm-1": 841, "symmetry": "B3g", "relative_intensity": null, "raman_active": true, "kinetic_energy": "O 82%, Ge 18%", "motion": "stretches Ge–O"}, {"frequency_cm-1": 846, "symmetry": "B1g", "relative_intensity": null, "raman_active": true, "kinetic_energy": "O 86%", "motion": "stretches Ge–O"}, {"frequency_cm-1": 852, "symmetry": "B3g", "relative_intensity": null, "raman_active": true, "kinetic_energy": "O 88%", "motion": "stretches Ge–O"}, {"frequency_cm-1": 854, "symmetry": "B1g", "relative_intensity": null, "raman_active": true, "kinetic_energy": "O 89%", "motion": "stretches Ge–O"}, {"frequency_cm-1": 855, "symmetry": "B2g", "relative_intensity": null, "raman_active": true, "kinetic_energy": "O 88%", "motion": "stretches Ge–O"}, {"frequency_cm-1": 856, "symmetry": "Ag", "relative_intensity": null, "raman_active": true, "kinetic_energy": "O 88%", "motion": "stretches Ge–O"}, {"frequency_cm-1": 858, "symmetry": "Au", "relative_intensity": null, "raman_active": false, "kinetic_energy": "O 86%", "motion": "stretches Ge–O"}, {"frequency_cm-1": 860, "symmetry": "B1u (∥ c)", "relative_intensity": 34, "raman_active": false, "kinetic_energy": "O 87%", "motion": "stretches Ge–O"}, {"frequency_cm-1": 866, "symmetry": "B2u (∥ b)", "relative_intensity": 6, "raman_active": false, "kinetic_energy": "O 88%", "motion": "stretches Ge–O"}, {"frequency_cm-1": 866, "symmetry": "B3u (∥ a)", "relative_intensity": 2, "raman_active": false, "kinetic_energy": "O 88%", "motion": "stretches Ge–O"}, {"frequency_cm-1": 871, "symmetry": "Ag", "relative_intensity": null, "raman_active": true, "kinetic_energy": "O 90%", "motion": "stretches Ge–O"}, {"frequency_cm-1": 888, "symmetry": "B2g", "relative_intensity": null, "raman_active": true, "kinetic_energy": "O 95%", "motion": "stretches Ge–O"}, {"frequency_cm-1": 889, "symmetry": "B1u (∥ c)", "relative_intensity": 1, "raman_active": false, "kinetic_energy": "O 95%", "motion": "stretches Ge–O"}, {"frequency_cm-1": 893, "symmetry": "Au", "relative_intensity": null, "raman_active": false, "kinetic_energy": "O 96%", "motion": "stretches Ge–O"}, {"frequency_cm-1": 894, "symmetry": "B3g", "relative_intensity": null, "raman_active": true, "kinetic_energy": "O 96%", "motion": "stretches Ge–O"}, {"frequency_cm-1": 901, "symmetry": "B3u (∥ a)", "relative_intensity": 4, "raman_active": false, "kinetic_energy": "O 82%, Ge 17%", "motion": "stretches Ge–O"}, {"frequency_cm-1": 915, "symmetry": "B1g", "relative_intensity": null, "raman_active": true, "kinetic_energy": "O 82%, Ge 17%", "motion": "stretches Ge–O"}, {"frequency_cm-1": 920, "symmetry": "B2u (∥ b)", "relative_intensity": 0, "raman_active": false, "kinetic_energy": "O 82%, Ge 17%", "motion": "stretches Ge–O"}]}, "structure": {"cell": {"a": 5.344, "b": 18.852, "c": 8.947}, "sites": [["Mg", "8c", 0.1506, 0.1233, 0.1569], ["Mg", "8c", 0.1583, 0.1222, 0.5115], ["Ge", "8c", 0.0406, 0.7293, 0.6547], ["Ge", "8c", 0.1939, 0.0278, 0.8398], ["O", "8c", 0.0195, 0.6791, 0.1596], ["O", "8c", 0.0335, 0.6871, 0.4853], ["O", "8c", 0.1283, 0.5557, 0.678], ["O", "8c", 0.1616, 0.1931, 0.7085], ["O", "8c", 0.1696, 0.5696, 0.988], ["O", "8c", 0.184, 0.5647, 0.3379]], "relaxed_in": "r²SCAN", "starting_structure": "a calculated one from the Materials Project"}, "ground_state": {"method": "r²SCAN", "program": "dft", "energy_above_hull_meV_per_atom": 6, "magnetic_order": "none"}, "notes_on_the_results": {"notes": ["The Born charges, as means over directions and each element's atoms, are 2.20 for Mg, 3.19 for Ge and −1.80 for O. A line's dipole needn't follow from the mean Born charges, since their principal values run from −2.75 to −1.20 for O.", "The remaining notes are on the crystal's structure and ground state.", "The crystal lies 6 meV per atom above another structure of this formula, a measured one (COD 9000963) in space group C2/c."]}, "run_times": {"this_property": ["r²SCAN DFPT Γ-point phonons, permittivity and Born charges with their ground state (80 atoms, 12 k-points, further k-points of its own for the field's response): 18 min on 16 vCPUs (Intel Xeon)."]}}